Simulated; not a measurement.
{"formula": "MgV5O10", "space_group": "P1", "property": "relaxed structure and formation energy", "method": {"name": "r²SCAN+U (U = 1 eV on V)", "program": "dft", "known_error": "On oxides and halides with a U in our tests, it missed measured formation enthalpies by 0.03 eV per atom and volumes by 1% on average. Its competing phases and elements may have used any of our builds. Put on one zero, their energies agreed within 0.13 meV per atom in nine of ten, but about one magnetic run in fifty ended in another state."}, "notes": ["A learned potential took the relaxation's first steps, and DFT finished it. No distortion of lower symmetry was looked for, except any that an order of spins or orbitals brings, so the crystal may be unstable against one.", "The hull is built from a list of measured and predicted phases of these elements, in the same method. Most of those were relaxed by a learned potential and then loosely by DFT, which in a few left the potential's cell as it was.", "The energies of the metals with a U, and of O₂, F₂ and Cl₂, each have a shift that is fitted to measured formation enthalpies.", "A label such as V1 counts that element's sites, in the structure's order.", "The formation energy is relative to hcp Mg, V's fitted energy and O₂'s fitted energy.", "In our tests on oxides, the gap in r²SCAN with a U missed measured ones by 0.5 eV on average, and was about as often too wide as too narrow.", "r²SCAN+U can choose the wrong magnetic order, or give one to a crystal that really has none."], "caution": "Some of these results are doubtful; see the notes after them.", "structure": {"cell": {"a": 5.267, "b": 5.523, "c": 7.22, "alpha": 78.64, "beta": 69.79, "gamma": 62.59}, "sites": [["Mg", "1a", 0, 0, 0], ["V", "1a", 0.1408, 0.5162, 0.8215], ["V", "1a", 0.4001, 0.0612, 0.2261], ["V", "1a", 0.5473, 0.557, 0.0556], ["V", "1a", 0.7141, 0.5426, 0.6037], ["V", "1a", 0.832, 0.0342, 0.4527], ["O", "1a", 0.0336, 0.2451, 0.4356], ["O", "1a", 0.2005, 0.8476, 0.2256], ["O", "1a", 0.3011, 0.2998, 0.0416], ["O", "1a", 0.3668, 0.7194, 0.8391], ["O", "1a", 0.5135, 0.3274, 0.625], ["O", "1a", 0.6008, 0.816, 0.4351], ["O", "1a", 0.6705, 0.2284, 0.2254], ["O", "1a", 0.7626, 0.771, 0.0335], ["O", "1a", 0.9016, 0.3361, 0.8277], ["O", "1a", 0.9427, 0.7607, 0.6206]], "relaxed_in": "r²SCAN+U (U = 1 eV on V)", "before_relaxation": {"source": "a calculated one from the Materials Project", "space_group": "P1", "cell": {"a": 5.379, "b": 5.607, "c": 7.298, "alpha": 78.67, "beta": 70.64, "gamma": 62.3}, "sites": [["Mg", "1a", 0, 0, 0], ["V", "1a", 0.1479, 0.5253, 0.824], ["V", "1a", 0.4132, 0.0549, 0.2296], ["V", "1a", 0.5446, 0.5579, 0.0563], ["V", "1a", 0.7288, 0.5405, 0.6082], ["V", "1a", 0.8405, 0.04, 0.4516], ["O", "1a", 0.045, 0.2458, 0.4372], ["O", "1a", 0.2058, 0.8539, 0.225], ["O", "1a", 0.3081, 0.3127, 0.0451], ["O", "1a", 0.3708, 0.7293, 0.8334], ["O", "1a", 0.5333, 0.3286, 0.6238], ["O", "1a", 0.6121, 0.8214, 0.4354], ["O", "1a", 0.6794, 0.2262, 0.2273], ["O", "1a", 0.7564, 0.7777, 0.0395], ["O", "1a", 0.9024, 0.3404, 0.835], ["O", "1a", 0.9564, 0.7606, 0.6238]]}}, "values": {"formation_energy_eV_per_atom": -2.517, "energy_above_hull_meV_per_atom": 68, "band_gap_eV": 0.63, "gap_is_direct": false, "least_direct_gap_eV": 0.76, "density_g_per_cm3": 4.17, "volume_Å3_per_atom": 10.92, "magnetic_order": "ferromagnetic", "kind_of_order_is_decided_in_this_method": true, "net_moment_μB_per_formula_unit": 7.0, "dimensions_of_bonding": 3, "is_polar": true, "nearest_neighbours_Å": {"V–O": 1.71, "Mg–O": 1.97}, "neighbours": {"Mg": "5 O at 1.97 to 2.09 Å", "V1": "6 O at 1.92 to 2.11 Å [VO₆ octahedron, uneven bonds, angles 81 to 104°]", "V2, V4 and V5": "6 O at 1.71 to 2.11 Å [VO₆ octahedron, uneven bonds, angles 77 to 108°]", "V3": "6 O (5 at 1.93 to 2.06 and 1 at 2.36 Å) [VO₆ octahedron, uneven bonds, angles 72 to 112°]", "O1 and O5": "3 V at 1.87 to 1.96 Å", "O2, O4 and O7": "3 V at 1.91 to 2.04 Å and 1 Mg at 1.97 to 2.08 Å", "O3": "3 V (1 at 1.71, 1 at 1.98 and 1 at 2.36 Å, the nearest two 165° apart)", "O6 and O10": "3 V (1 at 1.75 and 2 at 2.00 to 2.11 Å)", "O8": "3 V (1 at 1.93, 1 at 2.09 and 1 at 2.11 Å) and 1 Mg at 2.09 Å", "O9": "3 V (1 at 1.92 and 2 at 2.06 Å) and 1 Mg at 1.98 Å"}, "shortest_distances_of_other_pairs_Å": {"Mg–V": 2.87, "V–V": 2.92}, "lowest_mixture_of_other_formulas": [{"formula": "V3O5", "space_group": "P-1", "share_of_atoms": 0.583, "formation_energy_eV_per_atom": -2.519, "structure_is_from": "the Materials Project"}, {"formula": "Mg3V2O8", "space_group": "Cmce", "share_of_atoms": 0.271, "formation_energy_eV_per_atom": -2.774, "structure_is_from": "the Materials Project"}, {"formula": "V5O9", "space_group": "P-1", "share_of_atoms": 0.146, "formation_energy_eV_per_atom": -2.498}], "energy_above_that_mixture_meV_per_atom": 68}, "notes_on_the_results": {"notes": ["Through its 5 O, Mg shares edges with 5 V, and corners with 5 V. Through its 6 O, each V shares edges with 0 to 2 Mg and 4 to 5 V, and corners with 0 to 2 Mg and 2 to 4 V (V–O–V 150 to 173°).", "Another structure of this formula, one from the Materials Project in space group P1 too but with its atoms arranged differently, lies 9 meV per atom above the crystal.", "Occupations of the d shells' natural orbitals, out of 1 for each spin, with U = 1 eV on V: V1, majority 0.95, 0.87, 0.29, 0.23, 0.18 and minority 0.24, 0.21, 0.11, 0.09, 0.08; V2, majority 0.98, 0.36 × 2, 0.28, 0.26 and minority 0.29, 0.26, 0.17 × 2, 0.10; V3, majority 0.96, 0.95, 0.25, 0.23, 0.20 and minority 0.21, 0.20, 0.14, 0.08, 0.07; V4, majority 0.97, 0.34, 0.31, 0.30, 0.27 and minority 0.29, 0.26, 0.18, 0.17, 0.09. Other sites are left out.", "The electrons with a U may settle in several states, and this is the lowest that a search found in this cell.", "The band gap is indirect, from the zone-boundary point k = (0, 0.5, 0) to a point near k = (0.27, 0.45, 0.63). Both edges of the gap belong to the majority spin. The least direct gap within one spin lies at a point near k = (0.33, −0.3, 0.32). Here k is in the reciprocal axes of the conventional cell."]}, "run_times": {"relaxation_and_ground_state": ["The learned potential PET-OMat, first guess at the structure, which DFT may not use (16 atoms): 13 s on 4 vCPUs (AMD EPYC).", "r²SCAN+U single point, 56 runs: from 8 s (16 atoms, 120 k-points, light settings) to 96 s (32 atoms, 160 k-points, spin-polarised) on 16 vCPUs, summing to 25 min.", "r²SCAN+U single point, 2 runs (16 atoms, 32 k-points, spin-polarised, light settings): 14 to 19 s each on 4 vCPUs (AMD EPYC).", "r²SCAN+U search for the lowest filling of the orbitals, 2 runs (16 atoms, 18 k-points, spin-polarised, light settings): 26 to 86 s each on 4 vCPUs (AMD EPYC).", "r²SCAN+U relaxation, 8 runs (spin-polarised): from 59 s (16 atoms, 120 k-points, 7 steps) to 98 s (32 atoms, 60 k-points, 9 steps) on 16 vCPUs (AMD EPYC), summing to 9.8 min.", "r²SCAN+U single point with band energies, 3 runs (16 atoms, 320 k-points, spin-polarised): from 33 s (bands at 30 k-points) to 78 s (bands at 386 k-points) on 16 vCPUs (AMD EPYC), summing to 2.5 min.", "Together these used 10 vCPU-hours."]}}